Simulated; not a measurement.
{"formula": "MgZnSnF6", "space_group": "P312", "property": "surface energy and band edges", "of": {"face": "(1 0 -1 1)", "terminations": ["F, with F at 0.25 Å and Mg at 0.63 Å beneath it as cut", "F, with F at 0.18 Å and Zn at 0.61 Å beneath it as cut"]}, "method": {"name": "r²SCAN on a slab, with HSE06 for the band edges that are marked so", "program": "dft", "known_error": "In our tests on ten faces, ionisation energies were on average 0.4 eV off in HSE06 and 0.8 in r²SCAN, and up to 1.1 and 1.7 too low (MgO), and seven faces' affinities 0.3 and 0.4 eV off on average, and up to 0.9 and 1.2; the surface energy is untested."}, "notes": ["The band edges are the crystal's own, and leave out the face's states in the gap, which either side may hold.", "The cut breaks 5.5 Sn–F (2.42 Å), 2.8 Mg–F (1.99 Å) and 2.8 Zn–F (2.03 Å) bonds per nm², for the two new faces together.", "The slab's two sides differ, so its energy and stress are their means, and any pair of numbers is in the order of the terminations.", "The slab is bare and stoichiometric. A learned potential (PET-OMat) chose its cut and starting positions, from which r²SCAN relaxed it, with its middle held. A reconstruction may have been missed.", "The values leave out spin–orbit coupling.", "The remaining notes are on the crystal's structure and ground state.", "The gap of a halide in r²SCAN is typically 25 to 35% too narrow, by our tests."], "caution": "Some of these results are doubtful; see the notes after them.", "structure": {"cell": {"a": 5.294, "c": 5.104}, "sites": [["Mg", "1a", 0, 0, 0], ["Zn", "1c", "1/3", "2/3", 0], ["Sn", "1f", "2/3", "1/3", 0.5], ["F", "6l", 0.0284, 0.3273, 0.2137]], "relaxed_in": "r²SCAN", "starting_structure": "a calculated one from the Alexandria database", "slab": {"atoms": 54, "thickness_A": 20.5, "surface_cell": {"a": 5.29, "b": 7.35, "gamma": 68.9}}}, "values": {"mean_surface_energy_J_per_m2": 0.31, "ionisation_energy_eV": [6.91, 6.86], "electron_affinity_eV": [2.86, 2.81], "ionisation_energy_hse06_eV": [7.46, 7.38], "electron_affinity_hse06_eV": [2.49, 2.41], "filled_surface_states_above_valence_top_eV": 0.31, "mean_tensile_surface_stress_averaged_over_directions_N_per_m": 0.5, "outer_atoms_move_out_from_slab_middle_A": [{"F": -0.12}, {"F": -0.17}]}, "ground_state": {"method": "r²SCAN", "program": "dft", "energy_above_hull_meV_per_atom": 58, "magnetic_order": "none"}, "notes_on_the_results": {"notes": ["The surface stress isn't converged with thickness: a thinner slab gives 0.2 N/m."]}, "run_times": {"this_property": ["The learned potential PET-OMat, first guess at the structure, which DFT may not use (9 atoms): 12 s on 4 vCPUs (Intel Xeon).", "The learned potential PET-OMat, screening and relaxations of candidate slabs, 3 runs (at most 128 atoms): from 84 s (1 face) to 9.0 min (12 faces) on 16 vCPUs (AMD EPYC), summing to 12 min.", "r²SCAN single point, 10 runs (cell with vacuum): from 15 s (45 atoms, 16 k-points) to 46 s (90 atoms, 8 k-points) on 16 vCPUs (Intel Xeon), summing to 4.8 min.", "r²SCAN single point, 7 runs: from 13 s (9 atoms, 96 k-points) to 72 s (27 atoms, 16 k-points, cell with vacuum) on 4 vCPUs (Intel Xeon), summing to 4.2 min.", "r²SCAN relaxation in a fixed cell, 7 runs (cell with vacuum): from 23 s (27 atoms, 16 k-points, 6 steps) to 3.0 min (54 atoms, 8 k-points, 11 steps) on 16 vCPUs (Intel Xeon), summing to 7.7 min.", "r²SCAN single point with band energies, 3 runs (cell with vacuum): from 55 s (45 atoms, 16 k-points, bands at 38 k-points) to 1.9 min (90 atoms, 8 k-points, bands at 22 k-points) on 16 vCPUs (Intel Xeon), summing to 3.9 min.", "r²SCAN single point with band energies (9 atoms, 4×4×4 k-mesh, bands at 1 k-point): 11 s on 4 vCPUs (Intel Xeon).", "HSE06 single point with band energies (9 atoms, 4×4×4 k-mesh, bands at 2 k-points): 20 s on 16 vCPUs (AMD EPYC).", "HSE06 single point, 3 runs (cell with vacuum): from 25 s (27 atoms, 9 k-points) to 2.8 min (54 atoms, 6 k-points) on 16 vCPUs (Intel Xeon), summing to 4.0 min.", "Together these used 9.0 vCPU-hours.", "These runs were for 4 cuts of its faces together."]}}